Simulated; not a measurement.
{"formula": "Hf3Zr2Sn", "space_group": "Cmmm", "property": "electric field gradients and quadrupole couplings", "method": {"name": "r²SCAN", "program": "dft", "known_error": "In our tests on 74 crystals, 83 quadrupole couplings of various elements lay typically 10% from the measured ones, and within 25% four times in five, though small ones can be far off."}, "notes": ["The gradients are for atoms at rest. Vzz is the tensor's principal value of largest size. A coupling is the size of eQVzz/h, for the isotope's tabulated quadrupole moment Q (Stone, IAEA, INDC(NDS)-0833, 2021). A site's number counts its element's sites in the structure's order.", "Spin–orbit coupling is left out, which can move the gradients at and beside Hf and Sn. In our tests it moved some heavy elements' by next to nothing, and Bi's in Bi₂Se₃ by over half."], "caution": "Some of these results are doubtful; see the notes after them.", "values": {"sites": {"Hf1": {"Vzz_1e21_V_per_m2": -33.8, "asymmetry": 0.1, "Vzz_axis": "along b", "isotope": "177Hf", "quadrupole_coupling_size_MHz": 2754, "highest_NQR_line_MHz": 590}, "Hf2": {"Vzz_1e21_V_per_m2": 8.29, "asymmetry": 0.52, "Vzz_axis": "along c", "isotope": "177Hf", "quadrupole_coupling_size_MHz": 676, "highest_NQR_line_MHz": 141}, "Zr": {"Vzz_1e21_V_per_m2": 3.64, "asymmetry": 0.74, "isotope": "91Zr", "quadrupole_coupling_size_MHz": 15.5, "highest_NQR_line_MHz": 4.28}, "Sn": {"Vzz_1e21_V_per_m2": 1.36, "asymmetry": 0.38}}}, "structure": {"cell": {"a": 4.369, "b": 14.179, "c": 4.312}, "sites": [["Hf", "2a", 0, 0, 0], ["Hf", "4i", 0, 0.3324, 0], ["Zr", "4j", 0, 0.1688, 0.5], ["Sn", "2c", 0.5, 0, 0.5]], "relaxed_in": "r²SCAN", "starting_structure": "a calculated one from the Alexandria database"}, "ground_state": {"method": "r²SCAN", "program": "dft", "energy_above_hull_meV_per_atom": 91, "magnetic_order": "none"}, "notes_on_the_results": {"notes": ["At Zr and Sn, a coarser mesh of k-points may change the gradient by up to a quarter, or by 0.04 × 10²¹ V/m² where it is small."]}, "run_times": {"this_property": ["r²SCAN single point with electric field gradients, 2 runs (6 atoms): 10 s (1,536 k-points) and 29 s (2,940 k-points) on 16 vCPUs."]}}